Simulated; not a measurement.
{"formula": "Ti3NbSn2", "space_group": "Cmmm", "property": "orbital make-up of the electronic states", "method": {"name": "r²SCAN, with Löwdin's projections of the states", "program": "our DFT code", "known_error": "In our tests on 61 crystals, our DFT code and VASP agreed within 0.05 eV on a centre and 1 point on a share nine times in ten, but another choice of orbitals often changes a share by 10 to 60% of itself, and typically moves a centre by 0.1 eV, or by 0.3 for an early metal's d and 0.7 for a metal's p."}, "notes": ["Our DFT code projects the states on free atoms' orbitals, made orthogonal by Löwdin's method, and our own script averages over energy, so counts and shares are approximate.", "A shell's centre is the mean energy of the middle 80% of its filled states, over all its element's atoms, and its marks are the means around their 10% and 90% points. Its count includes its share of the bonds, so a formally empty shell has one too.", "Energies are from the Fermi level, and states are counted down to −17 eV. A shell may have gaps between its marks, so its centre is a mean and needn't be a level. Weight in a distant band can pull a mark far out, and the centre too.", "Densities of states are of both spins, and are converged to about 5%, except beside narrow peaks and in dips. Those at the Fermi level are averaged over about 0.1 eV, so beside a steep edge they take in its tail.", "The rest of the states lies in shells that aren't named, such as most elements' outer s, or in no orbital, as between the atoms. Most metals' empty p shells aren't projected on, so their neighbours' counts and shares take in part of that weight.", "These states are calculated without spin–orbit coupling, which would split Sn 5p."], "caution": "The crystal's structure or ground state is in some doubt; see the notes after the results.", "values": {"filled_shells": {"Ti 3d": {"electrons_per_atom": 2.9, "centre_eV": -1.5, "lower_mark_eV": -4.1, "upper_mark_eV": -0.3}, "Nb 4d": {"electrons_per_atom": 4.5, "centre_eV": -1.56, "lower_mark_eV": -4.0, "upper_mark_eV": -0.6}, "Sn 5s": {"electrons_per_atom": 1.3, "centre_eV": -8.26, "lower_mark_eV": -9.8, "upper_mark_eV": -5.0}, "Sn 5p": {"electrons_per_atom": 3.1, "centre_eV": -3.2, "lower_mark_eV": -5.7, "upper_mark_eV": -1.2}}, "states_at_the_fermi_level_per_eV_per_atom": 0.6, "mean_states_per_eV_per_atom_in_ranges_from_the_fermi_level": {"−1.5 to 0 eV": 0.97, "−0.3 to 0 eV": 0.67, "0 to 0.3 eV": 0.68, "0 to 1.5 eV": 1.01}, "shares_at_the_fermi_level_percent": {"Ti 3d": 72, "Nb 4d": 13, "Sn 5p": 8, "Sn 5s": 1, "the rest": 6}, "states_at_the_fermi_level_per_eV_per_atom_of_its_element": {"Ti 3d": 0.87, "Nb 4d": 0.47, "Sn 5s": 0.015, "Sn 5p": 0.14}}, "structure": {"cell": {"a": 4.402, "b": 13.434, "c": 3.728}, "sites": [["Ti", "2a", 0, 0, 0], ["Ti", "4i", 0, 0.3305, 0], ["Nb", "2c", 0.5, 0, 0.5], ["Sn", "4j", 0, 0.1562, 0.5]], "relaxed_in": "r²SCAN", "starting_structure": "a calculated one from the Alexandria database"}, "ground_state": {"method": "r²SCAN", "program": "our DFT code", "energy_above_hull_meV_per_atom": 27, "magnetic_order": "ferromagnetic", "kind_of_order_is_decided_in_this_method": false}, "notes_on_the_results": {"notes": ["Within 1.5 eV of the Fermi level the density of states, per eV and atom and averaged over about 0.1 eV, is highest (1.46) at +1.15 eV. Within 1.5 eV of the Fermi level it is lowest (0.59) at +0.05 eV.", "The remaining notes are on the crystal's structure and ground state.", "The crystal lies 27 meV per atom above another structure of this formula, one built by analogy with a form of Ti₃NbAl₂, in space group P-3m1.", "The magnetic order is undecided, since the lowest states are too close to rank with confidence. DFT often gives a metal weak moments that the real one lacks, so this one's may not be real."]}, "run_times": {"this_property": ["Our DFT code, r²SCAN single point with density of states (6 atoms, 810 k-points, 4,608-point k-mesh for the density of states, spin-polarised): 89 s on 16 vCPUs (AMD EPYC)."]}}